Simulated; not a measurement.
{"guest": "Rh", "face": "NiAl(110)", "about": "Rh in place of Al, from the face inwards. That bears on whether it gathers at the face of a growing film of NiAl, or is buried in it. The face was cut from the crystal with a = 2.88 Å, with Al and Ni outermost.", "method": "Plane-wave PAW DFT in VASP 6.6.1, with its usual datasets at 450 eV. rev-vdW-DF2 made the structures, from the proposals of the learned potential PET-MAD. RPBE, BEEF-vdW and r²SCAN+rVV10 are single points on those, with all lengths scaled to each one's own lattice. The face is an ideal one, in a small cell with no other defect, and energies are electronic unless they say otherwise. The slab is Al36Ni36, 10.3 Å thick with its lowest 24 atoms held, in a cell of 0.70 nm² by 23.7 Å. Its k-mesh is 3×3 for structures and 4×4 shifted for energies, which are extrapolated from a Gaussian smearing of 0.2 eV, and have a dipole correction. The slab's runs have no spin, and each state was tested for a magnet from one start in rev-vdW-DF2. Against rev-vdW-DF2's, lengths are +1.3% in RPBE, +0.7% in BEEF-vdW, -0.7% in r²SCAN+rVV10. The guest is counted from solid Rh, and the atom that it replaces from solid Al, which needn't be in equilibrium with this compound.", "search": "One Al atom was replaced in each of 3 of its planes. At each site, PET-MAD relaxed 32 starts up to 1.5 Å off the site, and DFT the lowest one or two that stayed within 2.4 Å of it and left the other atoms on theirs. Any structure in which whole planes of the film had slid was set aside, even if lower, since these values are for the unfaulted film. The guest may be lower between the atoms, on top of the face, or where a neighbour has filled the site, none of which is sought here, and nor is any barrier.", "known_errors": ["Our check against measurements, mostly quoted ones, had only lone atoms in pure metals, with no halogen and only two on a lattice site. It added the interstitials' zero-point energies. For the deepest H's energy against the enthalpy of solution in the bulk, in 14 cases (H), rev-vdW-DF2 was off by a mean 0.11 eV (24% of their mean size), and by 21% in the changes between them, which met our mark. The first figure is 42% in RPBE, 52% in BEEF-vdW and 23% in r²SCAN+rVV10. For the face's state against the deepest, beside the enthalpy of segregation, in 15 cases (C, S, Si and H), rev-vdW-DF2 was off by a mean 0.29 eV (23% of their mean size), and by 56% in the changes between them, which missed our mark. The first figure is 25% in RPBE, 25% in BEEF-vdW and 30% in r²SCAN+rVV10. Those on a lattice site were off by 0.70 eV (50%) and 0.75 eV (79%), against measurements that we had marked beforehand as weak.", "In random samples, the differences between a case's states and tops moved by a mean 0.01 eV (1% of their mean size) and at most 0.10 eV, in 174 cases, with two more k-points each way in rev-vdW-DF2. Lone atoms' formation energies then moved by a mean 0.01 eV (1% of their mean size) and at most 0.14 eV, in 171 cases. The Bader charges' grid wasn't tested.", "Our DFT code, a second code with its own datasets, differed on the energies between states and tops by a mean 0.02 eV (1% of their mean size) and at most 0.14 eV, in 122 cases, and in r²SCAN+rVV10 by a mean 0.02 eV (1% of their mean size) and at most 0.15 eV, in 122 cases. It didn't repeat the formation energies.", "On lattice sites, a larger slab moved those differences in rev-vdW-DF2 by a mean 0.11 eV (13% of their mean size) and at most 0.53 eV, in 18 cases, and the formation energies by a mean 0.09 eV (5% of their mean size) and at most 0.59 eV, in 20 cases.", "Between the atoms, a larger slab moved those differences in rev-vdW-DF2 by a mean 0.08 eV (4% of their mean size) and at most 0.37 eV, in 9 cases, and the formation energies by a mean 0.05 eV (4% of their mean size) and at most 0.20 eV, in 9 cases.", "With three times the starts, on the same potential, 1 of 119 states and 1 of 15 tops were new or over 0.05 eV lower."], "sites": [{"site_under_the_outermost_atoms_Å": 0.0, "the_guest_lies": "in the site", "formation_energy_eV": {"rev-vdW-DF2": 1.46, "RPBE": 1.22, "BEEF-vdW": 1.24, "r²SCAN+rVV10": 1.61, "range": "0.39 eV, 28% of their mean size", "signs": "agree"}, "energy_over_that_at_4.2_Å_eV": {"rev-vdW-DF2": 0.34, "RPBE": 0.16, "BEEF-vdW": 0.14, "r²SCAN+rVV10": 0.29, "range": "0.20 eV, 86% of their mean size", "signs": "agree"}, "in_rev-vdW-DF2": {"move_off_the_site_Å": 0.09, "height_over_the_clean_face's_outermost_atoms_Å": -0.09, "nearest_neighbours_Å": {"Ni": [2.56, 2.56, 2.57, 2.57, 2.58, 2.58], "Al": [2.71, 2.71, 2.82, 2.82]}, "bader_charge_e": -0.71, "largest_move_of_a_film_atom_Å": 0.17, "it_and_its_neighbours_Å": "Rh 0.00 0.00 -0.09; Ni 2.48 -0.65 -0.17; Ni -2.48 0.65 -0.17; Ni 1.52 2.08 -0.18; Ni -1.52 -2.08 -0.18; Ni 0.48 -1.37 -2.22; Ni -0.48 1.37 -2.22; Al 0.90 -2.56 -0.01; Al -0.90 2.56 -0.01; Al -1.88 -0.66 -2.08; Al 1.88 0.66 -2.08"}}, {"site_under_the_outermost_atoms_Å": 2.1, "the_guest_lies": "in the site", "formation_energy_eV": {"rev-vdW-DF2": 1.15, "RPBE": 1.07, "BEEF-vdW": 1.11, "r²SCAN+rVV10": 1.36, "range": "0.29 eV, 25% of their mean size", "signs": "agree"}, "energy_over_that_at_4.2_Å_eV": {"rev-vdW-DF2": 0.04, "RPBE": 0.01, "BEEF-vdW": 0.01, "r²SCAN+rVV10": 0.05, "range": "0.04 eV, of values near zero", "signs": "too near zero to tell"}, "in_rev-vdW-DF2": {"move_off_the_site_Å": 0.01, "height_over_the_clean_face's_outermost_atoms_Å": -2.13, "nearest_neighbours_Å": {"Ni": [2.52, 2.52, 2.58, 2.58, 2.59, 2.59, 2.6, 2.6], "Al": [2.76, 2.76, 2.79, 2.79, 2.85, 2.85]}, "bader_charge_e": -0.82, "largest_move_of_a_film_atom_Å": 0.16, "it_and_its_neighbours_Å": "Rh 0.00 0.00 -2.13; Ni 0.52 -1.49 -0.17; Ni -0.52 1.49 -0.17; Ni -1.45 -2.14 -2.13; Ni 1.45 2.14 -2.13; Ni -2.48 0.75 -2.13; Ni 2.48 -0.75 -2.13; Ni 0.50 -1.44 -4.24; Ni -0.50 1.44 -4.24; Al 1.84 0.64 -4.08; Al -1.84 -0.64 -4.08; Al 1.85 0.65 -0.14; Al -1.85 -0.65 -0.14; Al 0.95 -2.68 -2.15; Al -0.95 2.68 -2.15"}}, {"site_under_the_outermost_atoms_Å": 4.2, "the_guest_lies": "in the site", "formation_energy_eV": {"rev-vdW-DF2": 1.12, "RPBE": 1.05, "BEEF-vdW": 1.1, "r²SCAN+rVV10": 1.32, "range": "0.27 eV, 24% of their mean size", "signs": "agree"}, "in_rev-vdW-DF2": {"move_off_the_site_Å": 0.01, "height_over_the_clean_face's_outermost_atoms_Å": -4.16, "nearest_neighbours_Å": {"Ni": [2.61, 2.61, 2.61, 2.61, 2.61, 2.61, 2.61, 2.61], "Al": [2.76, 2.76, 2.76, 2.76, 2.79, 2.79]}, "bader_charge_e": -0.92, "largest_move_of_a_film_atom_Å": 0.13, "it_and_its_neighbours_Å": "Rh 0.00 0.00 -4.16; Ni 0.50 -1.43 -6.28; Ni -0.50 1.43 -6.28; Ni 1.49 2.14 -4.15; Ni -1.49 -2.14 -4.15; Ni -0.51 1.45 -2.05; Ni 0.51 -1.45 -2.05; Ni -2.51 0.73 -4.15; Ni 2.51 -0.73 -4.15; Al 1.84 0.64 -2.20; Al -1.84 -0.64 -2.20; Al 1.84 0.65 -6.12; Al -1.84 -0.65 -6.12; Al 0.93 -2.63 -4.16; Al -0.93 2.63 -4.16"}}], "run_times": ["rev-vdW-DF2 single points on a crystal at several volumes in VASP, 3 runs (1 to 2 atoms): 361 to 381 s each on 16 vCPUs (AMD EPYC).", "RPBE single points on a crystal at several volumes in VASP, 3 runs (1 to 2 atoms): 19 to 28 s each on 16 vCPUs (AMD EPYC, Intel Xeon).", "BEEF-vdW single points on a crystal at several volumes in VASP, 3 runs (1 to 2 atoms): 242 to 385 s each on 16 vCPUs (AMD EPYC, Intel Xeon).", "r²SCAN+rVV10 single points on a crystal at several volumes in VASP, 3 runs (1 to 2 atoms): 82 to 100 s each on 16 vCPUs (AMD EPYC).", "a search with the learned potential PET-MAD, 4 runs (72 atoms): 52 to 72 s each on 16 vCPUs (AMD EPYC, Intel Xeon).", "rev-vdW-DF2 relaxation of a slab in VASP, with the learned potential PET-MAD choosing the steps, 5 runs (72 atoms): 505 to 826 s each on 16 vCPUs (AMD EPYC, Intel Xeon).", "rev-vdW-DF2 single point on a slab in VASP, with Bader's charges by critic2, 4 runs (72 atoms): 409 to 536 s each on 16 vCPUs (AMD EPYC, Intel Xeon).", "RPBE, BEEF-vdW and r²SCAN+rVV10 single points on a slab in VASP, 4 runs (72 atoms): 2,024 to 2,970 s each on 16 vCPUs (AMD EPYC, Intel Xeon).", "rev-vdW-DF2 test for spin in VASP, 4 runs (72 atoms): 1,270 to 3,851 s each on 16 vCPUs (AMD EPYC)."]}